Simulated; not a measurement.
{"formula": "AuSnF", "space_group": "C2", "property": "Mössbauer parameters", "of": {"nucleus": "197Au"}, "method": {"name": "r²SCAN", "program": "dft", "known_error": "Those of linear gold(I) were 11 to 38% too small, and those of square-planar gold(III) up to 1.9 mm/s off, most of all where the measured one is near zero."}, "notes": ["Spin–orbit coupling is left out, which can move the gradients at and beside Au and Sn. In our tests it moved some heavy elements' by next to nothing, and Bi's in Bi₂Se₃ by over half."], "structure": {"cell": {"a": 8.464, "b": 4.884, "c": 6.289, "beta": 114.94}, "sites": [["Au", "4c", 0.157, 0, 0.4668], ["Sn", "2a", 0, 0.1296, 0], ["Sn", "2b", 0, 0.501, 0.5], ["F", "4c", 0.1286, 0.4532, 0.9171]], "relaxed_in": "r²SCAN", "starting_structure": "a calculated one from the Alexandria database"}, "values": {"sites": {"Au": {"isomer_shift_mm_per_s": null, "quadrupole_splitting_mm_per_s": 2.78, "Vzz_1e21_V_per_m2": 26.2, "asymmetry": 0.02, "Vzz_axis": "at 17° to its shortest bond (to Sn)"}}}, "ground_state": {"method": "r²SCAN", "program": "dft", "energy_above_hull_meV_per_atom": 70, "magnetic_order": "none"}, "notes_on_the_results": {"notes": ["The parameters are for atoms at rest. Velocities are for the γ ray of 77.3 keV. The splitting has the sign of eQVzz, for the ground level's tabulated quadrupole moment Q of +547 mb (Stone, IAEA, INDC(NDS)-0833, 2021).", "At Au the isomer shift comes out as +2.22 mm/s.", "By Löwdin's projections in the DFT code, Au's d orbitals hold 9.68 electrons, and dxy + dx²−y² − (dxz + dyz)/2 − dz² is −0.03, with z along the axis of Vzz. These counts move charge from anions to cations, so they compare only between sites with like neighbours, and to about 0.03 electron. A positive imbalance makes Vzz more positive, but uneven p orbitals, which aren't counted, often outweigh it.", "The isomer shift is against a source in Pt, from the density at the nucleus by a straight line that is fitted to the measured shifts of 12 sites. It misses those by nearly a fifth of their range, so the shift isn't given as a value."]}, "run_times": {"this_property": ["r²SCAN single point with electric field gradients (6 atoms, 3,468 k-points): 4.3 min on 4 vCPUs (Intel Xeon).", "r²SCAN single point with electric field gradients on a coarser k-mesh as a check (6 atoms, 1,600 k-points): 64 s on 4 vCPUs (Intel Xeon).", "r²SCAN single point (6 atoms, 800 k-points): 57 s on 4 vCPUs (AMD EPYC).", "Together these used 25 vCPU-minutes."]}}